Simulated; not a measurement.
{"formula": "VFePdPt", "space_group": "I-4m2", "property": "electric field gradients and quadrupole couplings", "method": {"name": "r²SCAN", "program": "our DFT code", "known_error": "These runs use our DFT code's usual PAW data, as the ground state did."}, "notes": ["The gradients are for atoms at rest. Vzz is the tensor's principal value of largest size. A coupling is the size of eQVzz/h, for the isotope's tabulated quadrupole moment Q (Stone, IAEA, INDC(NDS)-0833, 2021).", "Spin–orbit coupling is left out, which can move the gradients at and beside Pt. In our tests it moved some heavy elements' by next to nothing, and Bi's in Bi₂Se₃ by over half.", "We haven't compared a gradient at Pt with measurement, so the known error doesn't cover it.", "The gradients are those of the magnetic state, whose order, uneven filling of the orbitals or slight distortion can give a site a gradient or an asymmetry that the structure's symmetry forbids. Where it makes a site's atoms differ, the largest is given. An NQR line leaves out the hyperfine field of that order, which would split it.", "The remaining notes are on the crystal's structure and ground state.", "r²SCAN puts the magnetic metals Cr, Fe and Co too low in energy beside many of their compounds, so one that has been made can seem unstable, most of all where that element is among its competing phases.", "r²SCAN can give a metal moments that are too large, or that the real one lacks, and can choose the wrong order."], "caution": "Some of these results are doubtful; see the notes after them.", "structure": {"cell": {"a": 3.81, "c": 7.756}, "sites": [["V", "2a", 0, 0, 0], ["Fe", "2c", 0, 0.5, 0.25], ["Pd", "2b", 0, 0, 0.5], ["Pt", "2d", 0, 0.5, 0.75]], "relaxed_in": "r²SCAN", "starting_structure": "a calculated one from the Alexandria database"}, "values": {"sites": {"V": {"Vzz_1e21_V_per_m2": -0.23, "asymmetry": 0.0, "isotope": "51V", "quadrupole_coupling_size_MHz": 0.29, "highest_NQR_line_MHz": 0.062}, "Fe": {"Vzz_1e21_V_per_m2": -2.04, "asymmetry": 0.0}, "Pd": {"Vzz_1e21_V_per_m2": -7.02, "asymmetry": 0.0, "isotope": "105Pd", "quadrupole_coupling_size_MHz": 112, "highest_NQR_line_MHz": 33.6}, "Pt": {"Vzz_1e21_V_per_m2": -1.61, "asymmetry": 0.0, "Vzz_axis": "along c"}}}, "ground_state": {"method": "r²SCAN", "program": "our DFT code", "energy_above_hull_meV_per_atom": 62, "magnetic_order": "ferrimagnetic"}, "notes_on_the_results": {"notes": ["By Löwdin's projections in our DFT code, Pt's d orbitals hold 9.00 electrons, and dxy + dx²−y² − (dxz + dyz)/2 − dz² is 0.00, with z along the axis of Vzz. These counts move charge from anions to cations, so they compare only between sites with like neighbours, and to about 0.03 electron. A positive imbalance makes Vzz more positive, but uneven p orbitals, which aren't counted, often outweigh it.", "The gradient at Pd and Pt is what is left of large parts that cancel. In our repeats of gradients over 0.3 × 10²¹ V/m² that passed our other checks, our DFT code's and VASP's sizes differed by over a quarter at 3 of 36 sites of Pd.", "At V, Fe and Pd, a coarser mesh of k-points may change the gradient by up to a quarter, or by 0.04 × 10²¹ V/m² where it is small."]}, "run_times": {"this_property": ["Our DFT code, r²SCAN single point with electric field gradients (4 atoms, 18,000 k-points, spin-polarised): 2.5 min on 16 vCPUs (Intel Xeon).", "Our DFT code, r²SCAN single point with electric field gradients on a coarser k-mesh as a check (4 atoms, 7,776 k-points, spin-polarised): 2.5 min on 4 vCPUs (Intel Xeon).", "Our DFT code, r²SCAN single point (4 atoms, 3,888 k-points, spin-polarised): 2.0 min on 4 vCPUs (AMD EPYC).", "Together these used 58 vCPU-minutes."]}}